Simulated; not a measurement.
{"formula": "Ni9Zn2Ge", "space_group": "P4/mmm", "property": "relaxed structure and formation energy", "method": {"name": "r²SCAN", "program": "dft", "known_error": "On magnetic metals in our tests, it missed measured formation enthalpies by 0.08 eV per atom and volumes by 2% on average. Its competing phases and elements may have used any of our builds. Put on one zero, their energies agreed within 0.13 meV per atom in nine of ten, but about one magnetic run in fifty ended in another state."}, "notes": ["A learned potential took the relaxation's first steps, and DFT finished it. No distortion of lower symmetry was looked for, except any that an order of spins or orbitals brings, so the crystal may be unstable against one.", "The hull is built from a list of measured and predicted phases of these elements, in the same method. Most of those were relaxed by a learned potential and then loosely by DFT, which in a few left the potential's cell as it was.", "In our tests the cohesive energies of 22 transition metals missed by 0.4 eV per atom on average, and a compound carries its elements' errors in proportion.", "The states at the Fermi level are averaged over about 0.1 eV.", "A label such as Ni1 counts that element's sites, in the structure's order.", "The formation energy is relative to ferromagnetic fcc Ni, hcp Zn and diamond Ge.", "Our list of phases has no other structure of this formula, so none was compared.", "r²SCAN can give a metal moments that are too large, or that the real one lacks, and can choose the wrong order."], "values": {"formation_energy_eV_per_atom": -0.15, "energy_above_hull_meV_per_atom": 17, "cohesive_energy_eV_per_atom": 4.21, "band_gap_eV": 0.0, "states_at_fermi_level_per_eV_per_atom": 0.61, "unenhanced_sommerfeld_coefficient_mJ_per_K2_per_mol_of_atoms": 1.44, "density_g_per_cm3": 9.18, "volume_Å3_per_atom": 11.03, "magnetic_order": "ferromagnetic", "kind_of_order_is_decided_in_this_method": true, "net_moment_μB_per_formula_unit": 3.46, "dimensions_of_bonding": 3, "is_polar": false, "nearest_neighbours_Å": {"Ni–Ge": 2.49, "Ni–Ni": 2.49, "Ni–Zn": 2.49}, "neighbours": {"Ni1": "8 Ni at 2.49 Å and 4 Ge at 2.50 Å [cuboctahedron]", "Ni2": "4 Zn at 2.49 Å and 8 Ni (4 at 2.50 and 4 at 2.51 Å) [cuboctahedron]", "Ni3": "8 Ni (4 at 2.50 and 4 at 2.51 Å) and 4 Zn at 2.50 Å [cuboctahedron]", "Ni4": "8 Ni (2 at 2.49 and 6 at 2.50 Å), 2 Ge at 2.49 Å and 2 Zn at 2.51 Å [cuboctahedron]", "Zn": "12 Ni (4 at 2.49, 4 at 2.50 and 4 at 2.51 Å) [cuboctahedron]", "Ge": "12 Ni (8 at 2.49 and 4 at 2.50 Å) [cuboctahedron]"}, "shortest_distances_of_other_pairs_Å": {"Zn–Zn": 3.51, "Ge–Ge": 3.54, "Zn–Ge": 3.54}, "lowest_mixture_of_other_formulas": [{"formula": "Ni3Ge", "space_group": "Pm-3m", "share_of_atoms": 0.333, "formation_energy_eV_per_atom": -0.244, "structure_is_from": "the Materials Project"}, {"formula": "NiZn", "space_group": "P4/mmm", "share_of_atoms": 0.333, "formation_energy_eV_per_atom": -0.254, "structure_is_from": "the Materials Project"}, {"formula": "Ni", "share_of_atoms": 0.333}], "energy_above_that_mixture_meV_per_atom": 17}, "structure": {"cell": {"a": 3.536, "c": 10.59}, "sites": [["Ni", "1a", 0, 0, 0], ["Ni", "2e", 0, 0.5, 0.5], ["Ni", "2g", 0, 0, 0.3323], ["Ni", "4i", 0, 0.5, 0.1655], ["Zn", "2h", 0.5, 0.5, 0.3341], ["Ge", "1c", 0.5, 0.5, 0]], "relaxed_in": "r²SCAN", "before_relaxation": {"source": "a calculated one from the Alexandria database", "space_group": "P4/mmm", "cell": {"a": 3.584, "c": 10.695}, "sites": [["Ni", "1a", 0, 0, 0], ["Ni", "2e", 0, 0.5, 0.5], ["Ni", "2g", 0, 0, 0.3328], ["Ni", "4i", 0, 0.5, 0.1652], ["Zn", "2h", 0.5, 0.5, 0.3338], ["Ge", "1c", 0.5, 0.5, 0]]}}, "notes_on_the_results": {"notes": ["The relaxed crystal is itself among the listed phases, one from Alexandria."]}, "run_times": {"relaxation_and_ground_state": ["The learned potential PET-OMat, first guess at the structure, which DFT may not use (12 atoms): 12 s on 4 vCPUs (AMD EPYC).", "r²SCAN single point, 12 runs (12 atoms): from 9 s (256 k-points, light settings) to 48 s (256 k-points, spin-polarised, light settings) on 4 vCPUs (AMD EPYC), summing to 4.5 min.", "r²SCAN single point, 10 runs (spin-polarised): from 14 s (12 atoms, 726 k-points) to 32 s (24 atoms, 128 k-points, light settings) on 16 vCPUs (AMD EPYC), summing to 3.7 min.", "r²SCAN relaxation, 2 runs (12 atoms, 288 k-points, spin-polarised): 15 s (6 steps) and 24 s (4 steps) on 16 vCPUs (AMD EPYC).", "r²SCAN single point with band energies (12 atoms, 726 k-points, bands at 164 k-points, spin-polarised): 26 s on 16 vCPUs (AMD EPYC).", "Together these used 95 vCPU-minutes."]}}